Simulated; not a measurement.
{"formula": "Mg6IrAg3", "space_group": "P2_1/m", "property": "Bader charges", "method": {"name": "r²SCAN, with Bader's analysis of the density", "program": "our DFT code", "known_error": "In our tests on over 100 crystals, our DFT code's and VASP's mean charges of an element differed by 0.01 e in the median, and by about 0.3 e at most, in perchlorates, where our DFT code's match a calculation with all the electrons."}, "notes": ["Sites are numbered by element in the order of the structure's list, and are given only where an element's atoms differ by 0.05 e or more.", "A Bader charge is not an oxidation state: in a salt it's usually smaller, and in an alloy it also counts how the atoms share the space.", "Our own script averages the atoms' charges, and gives any maximum of the density on a bond between two like atoms of a non-metal or metalloid to those atoms.", "Electrons between the atoms, as in an electride, count as an atom's unless the density has a maximum there.", "The values leave out spin–orbit coupling."], "structure": {"cell": {"a": 8.081, "b": 4.611, "c": 9.915, "beta": 105.59}, "sites": [["Mg", "2e", 0.0403, 0.25, 0.4015], ["Mg", "2e", 0.2771, 0.25, 0.995], ["Mg", "2e", 0.3571, 0.25, 0.2906], ["Mg", "2e", 0.4363, 0.25, 0.6065], ["Mg", "2e", 0.641, 0.25, 0.1743], ["Mg", "2e", 0.8545, 0.25, 0.8124], ["Ir", "2e", 0.5564, 0.25, 0.8843], ["Ag", "2e", 0.1495, 0.25, 0.7051], ["Ag", "2e", 0.7454, 0.25, 0.5073], ["Ag", "2e", 0.9506, 0.25, 0.1007]], "relaxed_in": "r²SCAN", "starting_structure": "a calculated one from the Alexandria database"}, "values": {"mean_charges_e": {"Mg": 1.51, "Ir": -3.67, "Ag": -1.8}, "charges_of_unlike_sites_e": {"Mg1": 1.52, "Mg2": 1.57, "Mg3": 1.38, "Mg4": 1.51, "Mg5": 1.57, "Mg6": 1.53, "Ag1": -1.43, "Ag2": -2.33, "Ag3": -1.65}, "mean_basin_volumes_Å3": {"Mg": 6.5, "Ir": 41.8, "Ag": 32.4}}, "ground_state": {"method": "r²SCAN", "program": "our DFT code", "energy_above_hull_meV_per_atom": 46, "magnetic_order": "none"}, "run_times": {"this_property": ["Our DFT code, r²SCAN single point with Bader charges (20 atoms, 240 k-points): 39 s on 16 vCPUs (Intel Xeon)."]}}